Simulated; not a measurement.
{"formula": "Ba4Mg(CN2)4F2", "space_group": "P2_1/c", "property": "refractive index and optical absorption", "method": {"name": "r²SCAN by independent particles, moved to HSE06's gap, without excitons, local fields, phonons or spin–orbit coupling", "program": "dft", "known_error": "In our tests on 54 crystals with direct gaps over 1.2 eV, it missed the refractive index measured below the gap by 3% on average, while Abbe numbers were about a quarter too high, and absorption near the edge was often only half the measured."}, "notes": ["Local fields, which are strong in a molecule or a molecular ion, would lower the index most along its bonds, and can halve the birefringence.", "The onsets rest on HSE06's gap, which is too narrow in such halides, and leave out excitons, which lower a real edge and so take back part of that error. In our tests on five, that gap lay from 1.5 eV under the measured edge of absorption to 0.3 above it.", "The remaining notes are on the crystal's structure and ground state.", "The gap in r²SCAN is typically 20 to 30% too narrow, by our tests."], "values": {"refractive_index_at_long_wavelengths": 1.9, "electronic_permittivity": 3.6, "refractive_index_at_589_nm": 1.94, "refractive_index_at_589_nm_by_polarisation": {"at 17° from c": 1.87, "along b": 1.94, "at 36° from a": 2.0}, "birefringence_at_long_wavelengths": 0.112, "birefringence_at_589_nm": 0.124, "abbe_number": 33, "onset_of_direct_absorption_at_1_per_μm_eV": 5.2, "onset_above_band_gap_eV": 0.24, "onset_of_direct_absorption_at_10_per_μm_eV": 5.47, "direct_absorption_at_589_nm_per_μm": 0, "efficiency_of_an_ideal_solar_cell_0.5_μm_thick_by_direct_absorption_percent": 0.0}, "structure": {"cell": {"a": 8.393, "b": 8.571, "c": 8.431, "beta": 109.19}, "sites": [["Ba", "4e", 0.2571, 0.1731, 0.7578], ["Ba", "4e", 0.2884, 0.6673, 0.9124], ["Mg", "2a", 0, 0, 0], ["C", "4e", 0.0068, 0.6439, 0.1446], ["C", "4e", 0.4242, 0.0552, 0.1597], ["N", "4e", 0.0014, 0.0427, 0.2555], ["N", "4e", 0.0136, 0.7481, 0.0473], ["N", "4e", 0.2821, 0.0024, 0.0897], ["N", "4e", 0.4362, 0.6122, 0.2674], ["F", "4e", 0.3707, 0.1298, 0.4981]], "relaxed_in": "r²SCAN", "starting_structure": "a calculated one from the Materials Project"}, "ground_state": {"method": "r²SCAN", "program": "dft", "energy_above_hull_meV_per_atom": 0, "magnetic_order": "none"}, "notes_on_the_results": {"notes": ["Every transition is moved up by 0.77 eV, which makes the least direct gap 4.98 eV, as in HSE06. That is also its band gap, to within 0.02 eV.", "The transition across r²SCAN's least direct gap, at Γ, is forbidden or nearly so: its Kane energy 2|p|²/m is under 0.01 eV. The first transition at that point whose mean Kane energy is 1 eV or more lies 0.64 eV higher.", "The polarisations' onsets lie close together: their spread, from where one reaches 1 per μm to where all do, is 0.08 eV.", "Up to 12 eV, the mean ε₂, smoothed, has a peak of 4.5 at 7.3 eV."]}, "run_times": {"this_property": ["HSE06 single point with band energies (38 atoms, 12 k-points, bands at 1 k-point): 33 s on 16 vCPUs (AMD EPYC).", "r²SCAN single point with independent-particle optics, 2 runs (38 atoms, 36 k-points): 18 s (1 k-point for the optics, 108 empty bands) and 11 min (159 empty bands) on 16 vCPUs (AMD EPYC).", "Together these used 3.1 vCPU-hours."]}}